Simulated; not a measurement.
{"formula": "BaAl2As2", "space_group": "P2_1/c", "property": "refractive index and optical absorption", "method": {"name": "r²SCAN+rVV10 by independent particles, moved to HSE06's gap, without excitons, local fields, phonons or spin–orbit coupling", "program": "dft", "known_error": "In our tests on 54 crystals with direct gaps over 1.2 eV, it missed the refractive index measured below the gap by 3% on average, while Abbe numbers were about a quarter too high, and absorption near the edge was often only half the measured."}, "notes": ["The onsets share the error of HSE06's gap. In our tests on 150 semiconductors to which it gave 1 to 4 eV, HSE06 missed the measured gap by 0.3 eV on average, and was up to about 1 eV too narrow in ionic ones.", "Coordinates of k are in the reciprocal axes of the conventional cell.", "The remaining notes are on the crystal's structure and ground state.", "The gap in r²SCAN+rVV10 is typically 20 to 30% too narrow, by our tests."], "caution": "Some of these results are doubtful; see the notes after them.", "values": {"refractive_index_at_long_wavelengths": 3.19, "electronic_permittivity": 10.2, "refractive_index_at_589_nm": 3.96, "refractive_index_at_589_nm_by_polarisation": {"perpendicular to the bc plane": 3.75, "along c": 4.03, "along b": 4.09}, "birefringence_at_long_wavelengths": 0.126, "birefringence_at_589_nm": 0.345, "abbe_number": null, "onset_of_direct_absorption_at_1_per_μm_eV": 1.78, "onset_above_band_gap_eV": 0.25, "onset_of_direct_absorption_at_10_per_μm_eV": 2.23, "direct_absorption_at_589_nm_per_μm": 6.2, "efficiency_of_an_ideal_solar_cell_0.5_μm_thick_by_direct_absorption_percent": 23.1}, "structure": {"cell": {"a": 7.598, "b": 9.882, "c": 7.598, "beta": 115.22}, "sites": [["Ba", "4e", 0.0851, 0.096, 0.2771], ["Al", "4e", 0.4402, 0.7108, 0.8755], ["Al", "4e", 0.4413, 0.0062, 0.7662], ["As", "4e", 0.2315, 0.6827, 0.0545], ["As", "4e", 0.2895, 0.1172, 0.9644]], "relaxed_in": "r²SCAN+rVV10", "starting_structure": "a guess, made by putting other elements into another crystal's structure, and relaxing or resizing it with learned potentials"}, "ground_state": {"method": "r²SCAN+rVV10", "program": "dft", "energy_above_hull_meV_per_atom": 13, "magnetic_order": "none"}, "notes_on_the_results": {"notes": ["Every transition is moved up by 0.26 eV, which makes the least direct gap 1.68 eV, as in HSE06. The band gap in HSE06 is 1.52 eV, and without phonons nothing is absorbed between the two.", "The transition across r²SCAN+rVV10's least direct gap, at a point near k = (0.23, 0, −0.06), is weak: its Kane energy 2|p|²/m is 0.18 eV, as a mean over polarisations. The first transition at that point whose mean Kane energy is 1 eV or more lies 0.93 eV higher.", "Some polarisation reaches 1 per μm at 1.70 eV, and at 1.93 eV all of them do, a spread of 0.23 eV. The first polarisation lies nearly perpendicular to the ab plane and the last nearly perpendicular to the bc plane, 65° apart.", "Up to 9 eV, the mean ε₂, smoothed, has a peak of 17 at 4.2 eV.", "Light of 589 nm lies above the direct gap, so the index there is the real part of a complex one, which we haven't tested and which can change fast with the wavelength. The mean index rises by 0.1963 from 656 to 486 nm, for an Abbe number of 15.1, which doesn't count, since the crystal absorbs at or near those wavelengths.", "Sunlight (AM1.5G) offers 28.2 mA/cm² above the band gap of 1.52 eV, of which a film 500 nm thick on a mirror, with no reflection at its front, absorbs 20.6 by direct transitions. With only the radiative loss of a perfect absorber with that gap, a film's efficiency would be 23.1%."]}, "run_times": {"this_property": ["HSE06 single point with band energies (20 atoms, 45 k-points, bands at 12 k-points): 51 s on 32 vCPUs (AMD EPYC).", "r²SCAN+rVV10 single point with independent-particle optics, 2 runs (20 atoms, 45 k-points): 24 s (1 k-point for the optics, 51 empty bands) and 5.3 min (114 empty bands) on 16 vCPUs (AMD EPYC).", "Together these used 2.0 vCPU-hours."]}}